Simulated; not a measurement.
{"formula": "SrAu2Al2", "space_group": "I4/mmm", "property": "relaxed structure and formation energy", "method": {"name": "r²SCAN", "program": "our DFT code", "known_error": "On alloys and other crystals with few anions or none in our tests, it missed measured formation enthalpies by 0.05 eV per atom and volumes by 1.5% on average. Its competing phases and elements may have used any of our builds. Put on one zero, their energies agreed within 0.13 meV per atom in nine of ten, but about one magnetic run in fifty ended in another state."}, "notes": ["A learned potential took the relaxation's first steps, and DFT finished it. No distortion of lower symmetry was looked for, except any that an order of spins or orbitals brings, so the crystal may be unstable against one.", "The values with spin–orbit coupling rest on a further run, with no atom moved. All the others leave it out. In our tests on six compounds, our DFT code and VASP differed by 0.01 eV per atom on average in the coupling's effect on the formation energy.", "The hull is built from a list of measured and predicted phases of these elements, in the same method. Most of those were relaxed by a learned potential and then loosely by DFT, which in a few left the potential's cell as it was.", "In our tests the cohesive energies of 22 transition metals missed by 0.4 eV per atom on average, and a compound carries its elements' errors in proportion.", "The states at the Fermi level are averaged over about 0.1 eV.", "The formation energy is relative to fcc Sr (ferromagnetic in r²SCAN, unlike the real metal; the moments lower that metal by about 8 meV per Sr atom), fcc Au and fcc Al."], "structure": {"cell": {"a": 4.353, "c": 11.326}, "sites": [["Sr", "2a", 0, 0, 0], ["Au", "4e", 0, 0, 0.3729], ["Al", "4d", 0, 0.5, 0.25]], "relaxed_in": "r²SCAN", "before_relaxation": {"source": "a calculated one from the Open Quantum Materials Database", "space_group": "I4/mmm", "cell": {"a": 4.358, "c": 11.535}, "sites": [["Sr", "2a", 0, 0, 0], ["Au", "4e", 0, 0, 0.3745], ["Al", "4d", 0, 0.5, 0.25]]}}, "values": {"formation_energy_eV_per_atom": -0.701, "energy_above_hull_meV_per_atom": 0, "cohesive_energy_eV_per_atom": 3.87, "band_gap_eV": 0.0, "states_at_fermi_level_per_eV_per_atom": 0.49, "unenhanced_sommerfeld_coefficient_mJ_per_K2_per_mol_of_atoms": 1.14, "density_g_per_cm3": 8.29, "volume_Å3_per_atom": 21.46, "magnetic_order": "none", "formation_energy_with_spin_orbit_eV_per_atom": -0.731, "band_gap_with_spin_orbit_eV": 0.0, "states_at_fermi_level_with_spin_orbit_per_eV_per_atom": 0.49, "dimensions_of_bonding": 3, "is_polar": false, "nearest_neighbours_Å": {"Au–Al": 2.58, "Sr–Au": 3.4}, "neighbours": {"Sr": "8 Au at 3.40 Å and 8 Al at 3.57 Å", "Au": "4 Al at 2.58 Å, 1 Au at 2.88 Å and 4 Sr at 3.40 Å", "Al": "4 Au at 2.58 Å, 4 Al at 3.08 Å and 4 Sr at 3.57 Å [distorted cuboctahedron]"}, "lowest_mixture_of_other_formulas": [{"formula": "Sr4Au9Al13", "space_group": "P-6m2", "share_of_atoms": 0.547, "formation_energy_eV_per_atom": -0.638, "structure_is_by_analogy": true}, {"formula": "SrAu2Al", "space_group": "Pnma", "share_of_atoms": 0.337, "formation_energy_eV_per_atom": -0.754, "structure_is_by_analogy": true}, {"formula": "Sr3Au4Al4", "space_group": "I-43m", "share_of_atoms": 0.116, "formation_energy_eV_per_atom": -0.688, "structure_is_from": "Alexandria"}], "energy_above_that_mixture_meV_per_atom": -18}, "notes_on_the_results": {"notes": ["Another structure of this formula, one from the Materials Project in space group P4/nmm, lies 8 meV per atom above the crystal.", "The relaxed crystal is itself among the listed phases, one from OQMD.", "No lower state came from starting with parallel spins."]}, "run_times": {"relaxation_and_ground_state": ["The learned potential PET-MAD, first guess at the structure, which DFT may not use (5 atoms): 14 s on 4 vCPUs (AMD EPYC).", "Our DFT code, r²SCAN single point, 5 runs (5 atoms): from 7 s (288 k-points, light settings) to 17 s (288 k-points, spin-polarised, light settings) on 4 vCPUs (Intel Xeon), summing to 59 s.", "Our DFT code, r²SCAN relaxation (5 atoms, 400 k-points, 4 steps): 14 s on 4 vCPUs (Intel Xeon).", "Our DFT code, r²SCAN single point with band energies (5 atoms, 400 k-points, bands at 184 k-points): 18 s on 4 vCPUs (Intel Xeon).", "Our DFT code, r²SCAN single point with density of states (5 atoms, 243 k-points, 1,944-point k-mesh for the density of states): 17 s on 4 vCPUs (Intel Xeon).", "Our DFT code, r²SCAN+SOC single point with density of states (5 atoms, 243 k-points, 1,944-point k-mesh for the density of states): 17 s on 16 vCPUs (Intel Xeon).", "Together these used 13 vCPU-minutes."]}}